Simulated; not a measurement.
{"what": "Modifying a surface, as before an etch: O replaced by S, on bare α-quartz SiO₂(0001), closed by siloxane bridges", "coverage": "7 exchanges in the cell, which is 4.9 per nm², or 1 for each (1×1) cell of the unreconstructed face", "series": "The coverage changes, through 1, 2, 4, 5, 7 and 10 in the cell.", "method": "Plane-wave PAW DFT in our DFT code, with a smooth cutoff centred on 570 eV, a Γ-centred 2×2 mesh, a dipole correction, and Gaussian smearing of 0.02 eV, extrapolated to zero. Slabs and gases were relaxed in r²SCAN+rVV10. RPBE, rev-vdW-DF2 and HSE06 are single points on the r²SCAN+rVV10 structures and lattice, and of those only rev-vdW-DF2 has dispersion. The cell keeps the untreated lattice, so a modified layer can be strained. Energies have no zero-point, thermal or spin–orbit terms, and none is a barrier. Each slab's energy had a search for lower electronic states, spin-polarised ones included (a lighter one in HSE06). Each gas is the lowest of a few shapes, in each functional's own lowest spin, which needn't be the measured ground state.", "starting_surface": "H₁₄O₇₇Si₃₅, over 143.6 Å². The slab was cut from the bulk crystal, with five planes of Si. Its lowest layers are held at the bulk's places, and their cut bonds are capped with OH. Its top was annealed with the learned potential PET-MAD-S 1.6, and r²SCAN+rVV10 then chose among several forms. Its highest filled level lies at its back.", "search": "Basin hopping with short anneals, on the learned potentials PET-MAD-XS and PET-MAD-S (1.6), which have no spin, tried 13,810 structures, with the added atoms on the surface, in its bonds and beneath it. From the lowest, 200 more were tried on another learned potential. The lowest structures at a neighbouring coverage (after a further search) were also tried here, first on a learned potential. The structure shown was missed by this coverage's own search, and found by a further search from a neighbouring coverage's lowest. The surface's own atoms could move, but none was added or lost beyond the exchange, which fixes only the net composition. A structure didn't count if a molecule had come off, if two like added atoms had bonded, if one lay among the held atoms, or if it stood over 6 Å above the starting top. DFT calculated 28 of them and relaxed 23, with PET-MAD-S choosing the optimiser's steps. The lowest in this cell needn't be the real surface's form, nor one that it can reach.", "known_errors": "This surface's values haven't been checked against measurements. On elemental metals, r²SCAN+rVV10 overbound 14 measured adatoms by a mean 12% of their bonds (0.41 eV), and RPBE erred by 5%. Against nine measured enthalpies of reactions among main-group gases, the bare electronic energies were off by a mean 2% (0.16 eV) in r²SCAN+rVV10, 8% in RPBE, 5% in rev-vdW-DF2 and 2% in HSE06. Against four of tungsten's fluorides, which also lack spin–orbit coupling, r²SCAN+rVV10 overbound by a mean 7% (0.9 eV). Removal energies haven't been checked against measurements, and aren't etch rates. They can jump by several eV between coverages, with how well the hole heals. Of about 1,600 whose remaining atoms another calculation also reached, a fifth were over 10% lower with the rest in its lowest known form. RPBE's removal energies can be far below the others'. In one test each on Si, TiN and HfO₂, relaxing the slabs in RPBE at its own volume raised them by 1, 5 and 19% (up to 0.65 eV), which closed under a fifth of that difference. A second search, twice as hard and from another seed, ended over 0.05 eV a cell above or below the first in 3 of 78 plain overlayers, and in 33 of 76 rebuilt layers. Those 33 differed by a median 3% of the mean reaction energy (0.04 eV), and four by over 10%. On the same structures and one k-point, VASP differed from our DFT code by a mean 0.7% in both 173 reaction energies (0.01 eV) and 100 removal energies (0.03 eV). Lower structures can still have been missed. A rebuilt layer's shift of levels depends on the structure that its search ended in, which all the methods share. In 76 such layers a second search moved it by a mean 22% (0.24 eV) in r²SCAN+rVV10, and by up to 2 eV, with a change of sign. It moved 78 plain overlayers' shifts by a mean 4%, and seven of those by 0.05 to 0.5 eV.", "lowest_structure_in_r²SCAN+rVV10": "Back bonds broken in the cell, besides those of the atoms that were exchanged: 0. Added atoms that lie beneath a neighbour: 1. Atoms other than H, N, O, S and halogens that lie over 1.2 Å from the starting places that they best match: 4 Si (up to 2.5 Å; 2 lifted by over 1.5 Å, and at most 2.4).", "reaction_energies_eV (negative is downhill)": [{"reaction": "O(surface) + H₂S(g) → S(surface) + H₂O(g)", "mean_from_the_starting_surface": {"r²SCAN+rVV10": 1.35, "RPBE": 1.0, "rev-vdW-DF2": 1.16, "HSE06": 1.25}, "methods_on_its_sign": "they agree", "mean_from_5_to_7_in_the_cell": {"r²SCAN+rVV10": 1.16, "RPBE": 1.14, "rev-vdW-DF2": 1.03, "HSE06": 1.19}}, {"reaction": "O(surface) + 1/2 S₂(g) → S(surface) + 1/2 O₂(g)", "mean_from_the_starting_surface": {"r²SCAN+rVV10": 3.02, "RPBE": 2.6, "rev-vdW-DF2": 2.82, "HSE06": 2.92}, "methods_on_its_sign": "they agree"}], "the_modified_layer": {"about": "All in r²SCAN+rVV10, as means over each group. For the surface's own atoms, two numbers are the values before and after the modification. Bonds are judged by distance. A back bond joins two of the starting surface's atoms, other than H and terminal groups, and counts as broken once it's 25% longer or another atom has gone into it. ICOHP (more negative for a stronger covalent bond, and not a bond energy) and the bond order ICOBI come from our DFT code's own, still provisional projection, and compare only between bonds of the same elements. Bader's charges are left out where their basins are in doubt. Löwdin's depend on the projection, and show only trends.", "added_atoms": [{"atoms": "6 S, bonded to 2 Si", "height_over_those_Å": 1.04, "Bader_charge_e": -1.4, "Löwdin_charge_e": -0.33, "S–Si": {"length_Å": 2.137, "range_Å": [2.11, 2.17], "ICOHP_eV": -6.94, "ICOBI": 0.9}}, {"atoms": "1 S, bonded to 2 Si, with at least one of those over 0.6 Å above it", "height_over_those_Å": -1.34, "Bader_charge_e": -1.41, "Löwdin_charge_e": -0.29, "S–Si": {"length_Å": 2.118, "ICOHP_eV": -6.5, "ICOBI": 0.87}}], "lowest_and_highest_added_atom_over_the_starting_top_Å": [-2.62, 3.16], "mean_distance_to_the_nearest_like_added_atom_Å": {"S": 3.4}, "the_surface's_atoms": [{"atoms": "6 Si, bonded to 1 S of the added atoms", "rise_Å": 0.23, "Bader_charge_e": [3.35, 3.23], "change_of_Löwdin_charge_e": -0.22, "back_bonds_an_atom": {"before": 4.0, "kept": 3.0, "lost_in_the_exchange": 1.0}, "kept_back_bonds": {"to": "O", "length_Å": [1.612, 1.621], "ICOHP_eV": [-9.1, -8.8], "ICOBI": [0.758, 0.758]}}, {"atoms": "1 Si, bonded to 2 S of the added atoms", "rise_Å": 1.32, "Bader_charge_e": [3.35, 3.11], "change_of_Löwdin_charge_e": -0.45, "back_bonds_an_atom": {"before": 4.0, "kept": 2.0, "lost_in_the_exchange": 2.0}, "kept_back_bonds": {"to": "O", "length_Å": [1.61, 1.621], "ICOHP_eV": [-9.05, -8.43], "ICOBI": [0.752, 0.742]}}, {"atoms": "1 lifted Si, bonded to 2 S of the added atoms", "rise_Å": 2.37, "Bader_charge_e": [3.35, 3.08], "change_of_Löwdin_charge_e": -0.47, "back_bonds_an_atom": {"before": 4.0, "kept": 2.0, "lost_in_the_exchange": 2.0}, "kept_back_bonds": {"to": "O", "length_Å": [1.606, 1.627], "ICOHP_eV": [-9.14, -8.16], "ICOBI": [0.762, 0.726]}}, {"atoms": "1 lifted Si, bonded to 4 S of the added atoms", "rise_Å": 2.45, "Bader_charge_e": [3.35, 2.74], "change_of_Löwdin_charge_e": -1.01, "back_bonds_an_atom": {"before": 4.0, "kept": 0.0, "lost_in_the_exchange": 4.0}}], "broken_back_bonds_in_the_cell": 0}, "levels_eV": {"about": "The edges are the highest filled and lowest empty levels on the mesh, from the vacuum over the top face. The whole slab's are often states of its untreated back, so the upper half's take only levels with a third or more of their weight above about the starting slab's middle, and can jump by 1 eV or more as a level crosses that share. They are a thin slab's, which may be surface states, and aren't the bulk's ionisation energy or electron affinity.", "edges": {"r²SCAN+rVV10": {"before": {"whole_slab": [-8.75, -2.26], "upper_half": [-8.84, -1.56]}, "after": {"whole_slab": [-6.77, -2.46], "upper_half": [-6.77, -2.46]}}, "HSE06": {"before": {"whole_slab": [-9.69, -1.99], "upper_half": [-9.74, -1.36]}, "after": {"whole_slab": [-7.26, -2.17], "upper_half": [-7.26, -2.17]}}}, "rise_of_the_vacuum_level_over_the_held_atoms'_potential": {"r²SCAN+rVV10": 0.01, "RPBE": 0.03, "rev-vdW-DF2": -0.03, "HSE06": -0.03}}, "other_structures": {"others_that_r²SCAN+rVV10_relaxed_to_within_0.01_to_0.2_eV_a_cell": 2, "some_with_other_sites_or_bonds (which needn't be the next lowest)": [{"r²SCAN+rVV10_energy_above_this_one_eV_a_cell": 0.13, "added_atoms": "7 S bonded to 2 Si. Broken bonds of the surface's own: 0."}, {"r²SCAN+rVV10_energy_above_this_one_eV_a_cell": 0.45, "added_atoms": "5 S bonded to 2 Si; 2 S bonded to 2 Si, with at least one of those over 0.6 Å above it. Broken bonds of the surface's own: 0."}, {"r²SCAN+rVV10_energy_above_this_one_eV_a_cell": 1.3, "added_atoms": "6 S bonded to 2 Si; 1 S bonded to 1 Si. Broken bonds of the surface's own: 2. New ones: 2."}]}, "structure": {"about": "Relaxed in r²SCAN+rVV10, in Cartesian Å, and without its 49 deepest atoms.", "cell": [[12.878, 0.0, 0.0], [-6.439, 11.153, 0.0], [0.0, 0.0, 27.0]], "added": ["S 3.27 8.29 13.09", "S 3.10 4.86 12.48", "S 9.33 0.57 12.48", "S 0.46 7.09 11.41", "S 3.41 6.75 9.84", "S 2.31 10.14 7.44", "S 3.23 5.23 7.31"], "others": ["Si 2.53 6.80 11.75", "Si 3.47 9.84 11.66", "O 4.88 9.84 10.89", "O 5.68 5.06 10.66", "Si 8.29 0.26 10.65", "O 6.69 0.25 10.61", "Si 4.07 4.88 10.61", "O 2.35 9.86 10.46", "O 1.89 1.74 9.99", "O 10.09 3.61 9.90", "O 4.37 0.92 9.85", "O -0.73 2.03 9.84", "O -3.69 8.26 9.83", "O 7.44 3.46 9.80", "O 6.52 8.23 9.79", "O 3.81 3.51 9.77", "O -0.25 4.60 9.69", "O -1.36 9.53 9.64", "Si 5.74 9.62 9.54", "Si -0.06 6.20 9.54", "O 8.83 1.29 9.52", "Si -0.87 11.07 9.51", "O -6.05 10.81 9.48", "O -1.53 6.86 9.46", "Si 6.72 4.86 9.45", "O 7.83 6.03 9.41", "Si 3.34 2.03 9.34", "Si -1.30 3.44 9.29", "Si 0.54 1.23 9.26", "Si 8.80 2.88 9.23", "Si 7.85 7.62 9.16", "Si -2.22 8.27 9.15", "O 0.70 6.49 8.12", "O 4.98 9.56 8.12", "O 6.00 4.79 8.01", "O 6.12 0.17 8.00", "O 3.23 1.83 7.72", "O 0.65 1.58 7.68", "O -1.46 3.39 7.68", "O 8.83 3.18 7.62", "O 7.88 7.99 7.57", "O -2.40 8.30 7.54", "Si 1.97 1.49 6.76", "Si 10.17 3.08 6.70", "Si 1.37 6.14 6.68", "Si 4.22 9.49 6.68", "Si 0.47 10.92 6.65", "Si -3.67 7.87 6.64", "Si 5.17 4.70 6.63", "O -4.47 11.14 6.17", "O -3.65 6.34 6.14", "O 10.13 1.60 6.10", "O 4.47 8.01 6.04", "O 5.37 3.22 6.02", "O 0.72 4.85 5.95", "O -0.20 9.64 5.93", "O 1.21 7.38 5.65", "O 6.76 1.01 5.60", "O 4.80 10.50 5.55", "O 5.75 5.74 5.54", "O 1.99 2.51 5.51", "O 10.26 4.08 5.45", "O -3.61 8.81 5.35", "Si -3.97 10.30 4.89", "Si 1.54 3.93 4.89", "Si 0.63 8.71 4.89", "Si 6.14 2.33 4.89", "Si 5.22 7.11 4.89", "Si 10.74 0.74 4.89", "Si -3.05 5.52 4.89"]}, "run_times": ["r²SCAN+rVV10 relaxation of the starting surface in our DFT code, with other functionals' single points (126 atoms): 661 s on 16 vCPUs (AMD EPYC).", "r²SCAN+rVV10 relaxations of a gas in our DFT code, with other functionals' single points, 4 runs (2 to 3 atoms): 143 to 800 s each on 8 vCPUs (AMD EPYC).", "relaxations with the treatment undone, on the learned potential PET-MAD-S (1.6): 197 s on 16 vCPUs (Intel Xeon 6975P-C).", "HSE06 single points in our DFT code, from r²SCAN+rVV10's states (126 atoms): 1,270 s on 32 vCPUs (Intel Xeon).", "basin hopping on the learned potentials PET-MAD-XS and PET-MAD-S (1.6), 7 runs (126 atoms): 1,564 to 2,735 s each on 16 vCPUs (AMD EPYC, Intel Xeon).", "random changes to structures, with no calculation: 9 s on 4 vCPUs (AMD EPYC).", "relaxations with a learned potential, and not DFT, 5 runs (126 atoms): 2 to 10 s each on one shared H100.", "r²SCAN+rVV10 relaxations of a coverage's candidates in our DFT code, with other functionals' single points, 3 runs (126 atoms): 518 to 2,760 s each on 16 vCPUs (AMD EPYC, Intel Xeon 6975P-C).", "HSE06 single points in our DFT code, from r²SCAN+rVV10's states (126 atoms): 39 s on one H100."]}